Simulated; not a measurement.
{"formula": "LaO(NO3)", "space_group": "Pcca", "property": "refractive index and optical absorption", "method": {"name": "r²SCAN+rVV10 by independent particles, moved to HSE06's gap, without excitons, local fields, phonons or spin–orbit coupling", "program": "our DFT code", "known_error": "In our tests on 54 crystals with direct gaps over 1.2 eV, it missed the refractive index measured below the gap by 3% on average, while Abbe numbers were about a quarter too high, and absorption near the edge was often only half the measured."}, "notes": ["Local fields would lower the index and the absorption most for light polarised perpendicular to its layers. In our tests on four layered semiconductors, that index less the one within the layers was 0.2 to 0.6 too high, so a large birefringence may be half the real one, and a small one many times too small or of the wrong sign. r²SCAN+rVV10 misplaces the f levels of La, so the transitions from or to them are unreliable.", "The nitrate ion also absorbs light near 4.1 eV, by an excitation within the ion, which a band gap leaves out (in water at 303 nm: Holliman et al., 2017, Sci. Rep. 7, 11105).", "Coordinates of k are in the reciprocal axes of the conventional cell.", "The remaining notes are on the crystal's structure and ground state.", "Only estimates put some other structures of this formula higher, so one may still be lower. They rest partly on a stored DFT result in VASP's r²SCAN+rVV10, shifted by a fit to the scale of our DFT code's r²SCAN+rVV10, and partly on a structure that a learned potential relaxed, and DFT didn't.", "The gap in r²SCAN+rVV10 is typically 20 to 30% too narrow, by our tests."], "structure": {"cell": {"a": 5.818, "b": 9.024, "c": 5.817}, "sites": [["La", "4c", 0, 0.1353, 0.25], ["N", "4c", 0, 0.6287, 0.25], ["O", "4c", 0, 0.4954, 0.25], ["O", "4d", 0.25, 0, 0.0107], ["O", "8f", 0.1303, 0.2965, 0.8835]], "relaxed_in": "r²SCAN+rVV10", "starting_structure": "a guess, made by putting other elements into another crystal's structure, and relaxing or resizing it with learned potentials"}, "values": {"refractive_index_at_long_wavelengths": 1.87, "electronic_permittivity": 3.49, "refractive_index_at_589_nm": 1.9, "refractive_index_at_589_nm_by_polarisation": {"along a": 1.85, "along b": 1.99, "along c": 1.86}, "birefringence_at_long_wavelengths": 0.126, "birefringence_at_589_nm": 0.139, "abbe_number": 36, "onset_of_direct_absorption_at_1_per_μm_eV": 4.72, "onset_above_band_gap_eV": 0.11, "onset_of_direct_absorption_at_10_per_μm_eV": 5.16, "direct_absorption_at_589_nm_per_μm": 0, "efficiency_of_an_ideal_solar_cell_0.5_μm_thick_by_direct_absorption_percent": 0.0}, "ground_state": {"method": "r²SCAN+rVV10", "program": "our DFT code", "energy_above_hull_meV_per_atom": 0, "magnetic_order": "none"}, "notes_on_the_results": {"notes": ["Every transition is moved up by 1.28 eV, which makes the least direct gap 4.64 eV, as in HSE06. The band gap in HSE06 is 4.61 eV, and without phonons nothing is absorbed between the two.", "The transition across r²SCAN+rVV10's least direct gap, at the zone-boundary point k = (0, 0.5, 0), is forbidden or nearly so: its Kane energy 2|p|²/m is under 0.01 eV. The first transition at that point whose mean Kane energy is 1 eV or more lies 1.25 eV higher.", "Some polarisation reaches 1 per μm at 4.70 eV, and at 4.87 eV all of them do, a spread of 0.17 eV. By axis, it is first reached at 4.87 eV along a, 4.70 eV along b and 4.74 eV along c.", "Up to 12 eV, the mean ε₂, smoothed, has 5 peaks, of which the lowest in energy and the most prominent are 0.92 at 5.2 eV, 5.7 at 7.1 eV, 2.5 at 8.3 eV and 4.2 at 10.5 eV.", "The onsets share the error of HSE06's gap. In our tests on crystals other than halides to which it gave 4 to 6 eV, HSE06 missed 14 measured band gaps by 0.4 eV on average, nearly always too narrow, and 28 edges of absorption by as much, either way."]}, "run_times": {"this_property": ["Our DFT code, HSE06 single point with band energies (24 atoms, 18 k-points, bands at 10 k-points): 22 s on 16 vCPUs (AMD EPYC).", "Our DFT code, r²SCAN+rVV10 single point with independent-particle optics, 2 runs (24 atoms, 75 k-points): 30 s (1 k-point for the optics, 85 empty bands) and 6.6 min (116 empty bands) on 4 vCPUs (AMD EPYC).", "Together these used 34 vCPU-minutes."]}}